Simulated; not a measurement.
{"formula": "Li3CeCl7", "space_group": "Cm", "property": "orbital make-up of the electronic states", "method": {"name": "r²SCAN+rVV10, with Löwdin's projections of the states", "program": "our DFT code", "known_error": "In our tests on 61 crystals, our DFT code and VASP agreed within 0.05 eV on a centre and 1 point on a share nine times in ten, but another choice of orbitals often changes a share by 10 to 60% of itself, and typically moves a centre by 0.1 eV, or by 0.3 for an early metal's d and 0.7 for a metal's p."}, "notes": ["Our DFT code projects the states on free atoms' orbitals, made orthogonal by Löwdin's method, and our own script averages over energy, so counts and shares are approximate.", "A shell's centre is the mean energy of the middle 80% of its filled states, over all its element's atoms, and its marks are the means around their 10% and 90% points. Its count includes its share of the bonds, so a formally empty shell has one too.", "Energies are from the valence-band top, and states are counted down to −12 eV, or −17 for Ce 5d and Cl 3p. A shell may have gaps between its marks, so its centre is a mean and needn't be a level. Weight in a distant band can pull a mark far out, and the centre too.", "The shares of the highest filled and the lowest empty state are means over any states that are degenerate with them. Those within 0.3 eV can differ, since a flatter band nearby can outweigh that state.", "The rest of the states lies in shells that aren't named, such as most elements' outer s, or in no orbital, as between the atoms. Most metals' empty p shells aren't projected on, so their neighbours' counts and shares take in part of that weight.", "The d shell of Ce is wide enough to take in part of the neighbours' states, so its weight in the filled states can be too high.", "These states are calculated without spin–orbit coupling, which would split Ce 4f.", "The remaining notes are on the crystal's structure and ground state.", "The gap of a halide in r²SCAN+rVV10 is typically 25 to 35% too narrow, by our tests."], "values": {"filled_shells": {"Ce 5d": {"electrons_per_atom": 1.9, "centre_eV": null, "lower_mark_eV": null, "upper_mark_eV": -1.2}, "Ce 4f": {"electrons_per_atom": 0.9, "centre_eV": -0.95, "lower_mark_eV": -1.9, "upper_mark_eV": -0.3}, "Cl 3p": {"electrons_per_atom": 5.5, "centre_eV": -1.37, "lower_mark_eV": -2.6, "upper_mark_eV": -0.3}}, "shares_within_0.3_eV_of_the_valence_band_top_percent": {"Cl 3p": 96, "Ce 4f": 3, "Ce 5d": 1, "the rest": 1}, "shares_within_0.3_eV_of_the_conduction_band_bottom_percent": {"Ce 4f": 94, "Cl 3p": 5}, "shares_of_the_highest_filled_state_percent": {"Cl 3p": 96, "Ce 4f": 3, "the rest": 1}, "shares_of_the_lowest_empty_state_percent": {"Ce 4f": 98, "Cl 3p": 2}}, "structure": {"cell": {"a": 11.463, "b": 7.712, "c": 7.901, "beta": 130.17}, "sites": [["Li", "2a", 0, 0, 0], ["Li", "4b", 0.1183, 0.2256, 0.5731], ["Ce", "2a", 0.6008, 0, -0.0008], ["Cl", "2a", 0.3002, 0, 0.8067], ["Cl", "2a", 0.7222, 0, 0.7632], ["Cl", "2a", 0.9014, 0, 0.3081], ["Cl", "4b", 0.0055, 0.2162, 0.7572], ["Cl", "4b", 0.1212, 0.2574, 0.2633]], "relaxed_in": "r²SCAN+rVV10", "starting_structure": "a calculated one from the Alexandria database"}, "ground_state": {"method": "r²SCAN+rVV10", "program": "our DFT code", "energy_above_hull_meV_per_atom": 58, "magnetic_order": "none"}, "notes_on_the_results": {"notes": ["Part of Ce 5d lies far down, among the s bands, which pull its lower mark down to −13.6 eV, and can pull its centre too, which comes out at −3.84 eV, so neither is given as a value."]}, "run_times": {"this_property": ["Our DFT code, r²SCAN+rVV10 single point with density of states (11 atoms, 5×5×5 k-mesh, 10×10×10 k-mesh for the density of states): 73 s on 16 vCPUs (Intel Xeon)."]}}